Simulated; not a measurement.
{"formula": "HfNbO4", "space_group": "I4_1md", "property": "band gap and magnetic moments under pressure", "method": {"name": "r²SCAN, from cells of slightly less and more volume with the shape and atoms relaxed, at 0 K", "program": "dft", "known_error": "In our tests of r²SCAN on nine mostly stiff crystals without moments, the gap's dE/d ln V was on average 1.0 eV from the measured one and its dE/dP 7 meV per GPa, though a soft crystal's error per GPa can be many times that, and those tests say nothing of a magnet's slopes."}, "notes": ["The slopes leave out spin–orbit coupling, which can change them.", "The remaining notes are on the crystal's structure and ground state.", "r²SCAN can choose the wrong magnetic order, or give one to a crystal that really has none."], "caution": "The crystal's structure or ground state is in some doubt; see the notes after the results.", "values": {"gap_slope_with_pressure_meV_per_GPa": -10.6, "gap_slope_with_log_volume_eV": 2.45, "least_direct_gap_slope_with_log_volume_eV": 2.37, "log_moment_slope_with_log_volume": 0.36, "hydrostatic_bulk_modulus_GPa": 231}, "structure": {"cell": {"a": 6.786, "c": 6.414}, "sites": [["Hf", "4a", 0, 0, 0], ["Nb", "4a", 0, 0, 0.5034], ["O", "8b", 0, 0.2944, 0.4991], ["O", "8b", 0, 0.3047, 0.0039]], "relaxed_in": "r²SCAN", "starting_structure": "a calculated one from the Alexandria database"}, "ground_state": {"method": "r²SCAN", "program": "dft", "energy_above_hull_meV_per_atom": 87, "band_gap_eV": 0.3, "band_gap_with_spin_orbit_eV": 0.3, "magnetic_order": "antiferromagnetic"}, "notes_on_the_results": {"notes": ["With 1% less and more volume (steps of 0.01 in ln V), and the shape and atoms relaxed, in the same magnetic order, the pressure changes by +2.36 and −2.26 GPa, which is a bulk modulus of 231 GPa. Each 1% of volume changes a by 0.35% and c by 0.29%.", "The r²SCAN gap changes by −24 meV when squeezed and by +25 meV when stretched, so dE/d ln V is 2.45 eV and dE/dP is −10.6 meV per GPa.", "The least direct gap changes by −22 meV when squeezed and by +25 meV when stretched, so its dE/d ln V is 2.37 eV and its dE/dP is −10.3 meV per GPa.", "The integral of the spin density's size, which is 0.17 μB per atom, changes by −0.37% when squeezed and by +0.35% when stretched, so d ln m/d ln V is 0.36.", "The remaining notes are on the crystal's structure and ground state.", "Against the structure on which the magnetic orders were first compared, the lowest one's relaxation strains the crystal by up to 1.0% and shifts atoms by up to 0.07 Å.", "Without a U, the gap in r²SCAN of a compound with moments on an open d shell can be several times too narrow."]}, "run_times": {"this_property": ["r²SCAN relaxation in a fixed cell, 9 runs (24 atoms, 128 k-points, spin-polarised): from 1.8 min (4 steps) to 3.2 min (7 steps) on 16 vCPUs (AMD EPYC), summing to 22 min.", "r²SCAN single point with band energies, 3 runs (24 atoms, 128 k-points, spin-polarised): from 75 s (bands at 134 k-points) to 98 s (bands at 133 k-points) on 16 vCPUs (AMD EPYC), summing to 4.5 min.", "Together these used 7.2 vCPU-hours."]}}